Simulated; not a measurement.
{"formula": "SrPO3F", "space_group": "P2_1/c", "property": "band gap", "method": {"name": "HSE06, without phonons or spin–orbit coupling, but for the values that name the coupling", "program": "dft"}, "notes": ["HSE06's band edges were sought on its k-mesh, at points where the ground state's bands lie at or near their edges, and where its own levels pointed to a narrower gap. So a place that symmetry doesn't fix is usually taken from those bands, and is only rough.", "Coordinates of k are in the reciprocal axes of the conventional cell."], "structure": {"cell": {"a": 6.707, "b": 7.118, "c": 8.725, "beta": 128.27}, "sites": [["Sr", "4e", 0.165, 0.1376, 0.271], ["P", "4e", 0.284, 0.6452, 0.1799], ["O", "4e", 0.1154, 0.683, 0.6173], ["O", "4e", 0.1987, 0.0135, 0.741], ["O", "4e", 0.3529, 0.5994, 0.0494], ["F", "4e", 0.4416, 0.2043, 0.1224]], "relaxed_in": "r²SCAN", "starting_structure": "a calculated one from the Materials Cloud three-dimensional crystals database, as copied in the data set Massive Atomic Diversity"}, "values": {"band_gap_eV": 7.43, "gap_type": "indirect", "valence_top_at": "near k = (0.56, 0.03, −0.21)", "conduction_bottom_at": "Γ", "least_direct_gap_eV": 7.56, "least_direct_gap_at": "Γ", "band_gap_with_spin_orbit_eV": 7.43}, "ground_state": {"method": "r²SCAN", "program": "dft", "energy_above_hull_meV_per_atom": 0, "band_gap_eV": 6.32, "magnetic_order": "none"}, "notes_on_the_results": {"notes": ["Spin–orbit coupling doesn't change the gap in r²SCAN on this structure, and so is taken not to change HSE06's."], "on_the_method": {"known_error": "In our tests on 19 crystals other than halides to which it gave over 6 eV, HSE06 missed the measured gap, mostly an edge of absorption, by 0.65 eV on average, and was usually too narrow."}}, "run_times": {"this_property": ["HSE06 single point with band energies (24 atoms, 3×3×3 k-mesh, bands at 1 k-point): 65 s on 16 vCPUs (AMD EPYC).", "r²SCAN+SOC single point with band energies (24 atoms, 36 k-points, with a search for the band edges): 6.8 min on 16 vCPUs (AMD EPYC).", "Together these used 2.1 vCPU-hours.", "Of these, the runs added for a study of the band edges with spin–orbit coupling used 1.8 vCPU-hours."]}}